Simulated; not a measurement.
{"material": "amorphous Hf₅₅La₂₅Ta₂₀ oxide", "family": "amorphous high-κ oxides", "design": {"base": "Hf", "second": "La", "second_percent": 25, "third": "Ta", "third_percent": 20, "fourth": null, "fourth_percent": 0, "nitrogen": 0}, "nominal_atomic_percent": {"Hf": 18.49, "La": 8.4, "O": 66.39, "Ta": 6.72}, "method": "One cell of this glass, which learned potentials quenched from the melt and DFT then relaxed. One cell's values scatter about the glass's. Springs kept the hot anions from pairing. So fast a quench leaves more disorder than a real glass has, and the composition may really crystallise or unmix. VASP then calculated the cells in r²SCAN+rVV10 at one k-point, without spin. A cell counts as relaxed if no force is over 0.15 eV/Å. A learned potential proposes how the ions follow a strain or a field, and directions in which it slides are pinned. That can leave one cell's modulus a fifth too high. The moduli are Voigt's averages, an upper bound. Neighbours are counted within 1.32 times the cation's usual distance to its three nearest anions, and their means are over the cations. The mean bond length averages each kind of bond's median. The formation energy is from the elements' crystals and molecules, whose runs had their own cutoff and k-meshes, with no correction. The electrons' responses are plain r²SCAN's. The spectrum is of independent electrons on a finer mesh, with the empty bands raised by HSE06's shift. Tauc's line is fitted where α is 30,000 to 200,000 per cm, and no gap is given where it ends well below the cells' lowest transitions. The index is at 633 nm, from ε∞ in a finite field, with that spectrum's dispersion.", "check_against_measurements": {"summary": "Against measurements on dense films and bulk glasses of oxides and oxynitrides, this method's mean error, and its root-mean-square error in a change, were: density 1% low and 5% (45 cases); Young's modulus 18% low and 21% (29 cases); index 1% high and 3% (34 cases); dielectric constant κ 3% low and 37% (76 cases); Tauc gap 13% low and 23% (31 cases, and 1 with no value). Over amorphous materials of all sorts, they were 1% high and 2% for 50 bond lengths, and 1% high and 13% for 53 coordination numbers. No formation energy or thermal conductivity was compared.", "properties": {"density": {"bar": "met", "least_change_taken_as_resolved": "12%"}, "Young's modulus": {"bar": "missed, with an error in a change of 21% (23% among films), against a bar of 11% and 64% for predicting no change", "least_change_taken_as_resolved": "26%"}, "refractive index": {"bar": "missed, with an error in a change of 4.1% among films, against a bar of 3.5% and 19% for predicting no change", "least_change_taken_as_resolved": "7%"}, "dielectric constant κ": {"bar": "missed, with an error in a change of 37% (45% among films), against a bar of 15% and 90% for predicting no change", "least_change_taken_as_resolved": "57%"}, "Tauc gap": {"bar": "missed, with an error in a change of 23%, against a bar of 9% and 39% for predicting no change", "least_change_taken_as_resolved": "26%"}, "mean bond length": {"bar": "missed, with an error in a change of 2.7% among films, against a bar of 2% and 22% for predicting no change", "least_change_taken_as_resolved": "4%"}, "mean coordination number": {"bar": "missed, with an error in a change of 13% (15% among films), against a bar of 10% and 69% for predicting no change", "least_change_taken_as_resolved": "17%"}}}, "atoms_in_the_cell": {"Hf": 19, "La": 8, "O": 65, "Ta": 6}, "density_g_per_cm3": 8.774, "youngs_modulus_gpa": 143.695, "mean_coordination": 6.758, "mean_bond_length_angstrom": 2.21, "formation_energy_ev_per_atom": -3.648, "static_dielectric_constant": 21.458, "refractive_index": 2.136, "tauc_gap_ev": 4.964, "bulk_modulus_gpa": 121.059, "shear_modulus_gpa": 55.175, "electronic_dielectric_constant": 4.419, "hse06_gap_between_levels_at_gamma_ev": 4.588, "failures": [], "structure_from_the_learned_potential": {"cubic_cell_side_angstrom": 10.814, "positions_angstrom": {"Hf": [[2.982, 4.09, 6.985], [1.851, 8.564, 6.39], [1.273, 1.434, 0.737], [6.642, 4.396, 5.492], [4.43, 8.314, 4.183], [9.754, 10.002, 4.917], [5.841, 0.907, 4.778], [3.464, 6.226, 1.335], [2.451, 0.763, 5.06], [6.018, 8.448, 1.412], [0.284, 2.625, 7.973], [9.036, 9.828, 1.38], [1.538, 6.15, 9.279], [4.363, 8.808, 9.432], [9.035, 7.219, 3.431], [4.521, 0.656, 1.606], [8.355, 1.647, 7.188], [6.593, 0.464, 9.653], [7.592, 3.976, 9.316]], "La": [[10.338, 2.556, 4.019], [1.382, 8.886, 1.784], [10.789, 5.014, 1.268], [0.013, 9.869, 8.81], [6.779, 4.842, 1.831], [3.418, 0.867, 8.237], [7.181, 8.922, 6.879], [9.764, 5.558, 6.498]], "O": [[2.531, 0.071, 1.594], [8.07, 5.576, 4.55], [3.648, 3.223, 8.67], [9.057, 0.676, 2.686], [6.819, 2.168, 8.588], [5.732, 7.238, 5.525], [3.117, 2.48, 1.346], [5.783, 7.39, 8.311], [4.445, 4.491, 1.609], [5.281, 3.864, 3.975], [3.18, 5.881, 8.035], [8.69, 8.175, 5.19], [5.605, 9.785, 5.127], [9.716, 3.037, 6.29], [5.325, 6.934, 2.605], [2.173, 4.867, 2.537], [6.445, 0.599, 2.831], [2.752, 9.545, 4.602], [0.677, 7.03, 5.534], [4.947, 4.82, 6.59], [8.039, 10.695, 8.387], [2.898, 4.549, 4.898], [7.618, 4.735, 7.304], [1.171, 7.788, 8.251], [4.681, 9.491, 2.521], [8.136, 0.201, 5.655], [2.705, 9.755, 9.698], [0.44, 0.485, 4.614], [4.538, 1.435, 10.297], [4.255, 1.265, 6.03], [7.661, 5.812, 10.152], [0.24, 4.743, 4.598], [1.905, 2.376, 6.657], [8.075, 3.248, 0.459], [0.222, 6.694, 2.938], [7.94, 0.442, 0.371], [7.618, 8.582, 0.009], [5.439, 10.197, 8.402], [10.807, 10.709, 0.617], [9.337, 3.105, 8.818], [10.139, 8.352, 0.323], [5.82, 2.36, 1.32], [10.245, 0.888, 7.559], [4.661, 7.428, 0.133], [1.981, 2.42, 3.855], [6.922, 2.424, 5.765], [5.705, 4.263, 10.16], [2.004, 10.542, 6.865], [10.412, 5.882, 9.897], [8.987, 7.841, 8.403], [7.73, 8.587, 2.54], [1.277, 1.735, 9.563], [0.139, 2.751, 1.62], [5.395, 10.028, 0.181], [4.158, 1.418, 3.549], [10.687, 9.284, 6.467], [1.86, 7.031, 0.327], [1.029, 4.617, 7.796], [3.163, 7.072, 5.439], [2.723, 4.782, 10.558], [3.661, 8.431, 7.471], [2.79, 7.303, 2.97], [10.145, 9.088, 3.081], [8.052, 3.166, 3.112], [8.747, 6.137, 1.719]], "Ta": [[8.86, 7.236, 10.131], [4.159, 3.382, 10.586], [1.649, 6.014, 4.24], [4.625, 6.756, 7.005], [3.497, 3.439, 3.242], [7.677, 1.83, 1.84]]}}, "structure_relaxed_by_dft": {"cubic_cell_side_angstrom": 10.785, "positions_angstrom": {"Hf": [[2.981, 4.068, 6.961], [1.843, 8.551, 6.361], [1.27, 1.428, 0.728], [6.638, 4.401, 5.48], [4.429, 8.281, 4.173], [9.709, 9.981, 4.895], [5.849, 0.904, 4.775], [3.449, 6.204, 1.332], [2.445, 0.764, 5.038], [6.004, 8.419, 1.408], [0.275, 2.616, 7.929], [9.015, 9.795, 1.376], [1.535, 6.125, 9.251], [4.337, 8.779, 9.404], [9.016, 7.195, 3.421], [4.507, 0.635, 1.605], [8.32, 1.661, 7.183], [6.575, 0.46, 9.633], [7.561, 3.98, 9.295]], "La": [[10.316, 2.554, 4.023], [1.38, 8.864, 1.78], [10.759, 4.996, 1.264], [0.042, 9.859, 8.787], [6.767, 4.828, 1.849], [3.412, 0.874, 8.205], [7.165, 8.892, 6.869], [9.753, 5.61, 6.502]], "O": [[2.523, 0.078, 1.612], [8.06, 5.566, 4.506], [3.632, 3.211, 8.651], [9.026, 0.658, 2.708], [6.783, 2.173, 8.577], [5.739, 7.188, 5.509], [3.113, 2.471, 1.346], [5.764, 7.381, 8.304], [4.438, 4.473, 1.607], [5.29, 3.857, 3.964], [3.17, 5.851, 8.019], [8.677, 8.143, 5.189], [5.567, 9.753, 5.123], [9.678, 3.047, 6.276], [5.316, 6.902, 2.597], [2.17, 4.852, 2.524], [6.427, 0.589, 2.825], [2.737, 9.508, 4.586], [0.665, 7.06, 5.465], [4.941, 4.788, 6.585], [8.017, 10.668, 8.367], [2.918, 4.533, 4.876], [7.608, 4.753, 7.289], [1.153, 7.748, 8.208], [4.663, 9.455, 2.513], [8.078, 0.198, 5.631], [2.668, 9.724, 9.677], [0.438, 0.478, 4.605], [4.524, 1.416, 10.274], [4.255, 1.286, 6.009], [7.595, 5.811, 10.141], [0.259, 4.73, 4.613], [1.897, 2.363, 6.621], [8.057, 3.252, 0.461], [0.218, 6.657, 2.916], [7.935, 0.448, 0.369], [7.606, 8.581, 0.013], [5.409, 10.174, 8.381], [10.777, 10.689, 0.637], [9.288, 3.071, 8.786], [10.124, 8.347, 0.287], [5.806, 2.344, 1.313], [10.212, 0.884, 7.504], [4.638, 7.407, 0.134], [1.973, 2.409, 3.837], [6.906, 2.432, 5.766], [5.687, 4.249, 10.132], [2.001, 10.519, 6.844], [10.365, 5.853, 9.852], [8.938, 7.77, 8.348], [7.701, 8.57, 2.552], [1.263, 1.715, 9.522], [0.142, 2.748, 1.613], [5.387, 9.998, 0.183], [4.161, 1.421, 3.543], [10.653, 9.274, 6.449], [1.848, 7.011, 0.323], [1.023, 4.603, 7.765], [3.162, 7.034, 5.437], [2.688, 4.755, 10.542], [3.637, 8.392, 7.46], [2.789, 7.281, 2.968], [10.121, 9.054, 3.071], [8.041, 3.163, 3.113], [8.72, 6.174, 1.667]], "Ta": [[8.832, 7.204, 10.104], [4.146, 3.36, 10.564], [1.663, 5.991, 4.227], [4.619, 6.722, 6.99], [3.502, 3.42, 3.229], [7.665, 1.823, 1.834]]}}, "run_times": ["melt and quench on the learned potential PET-MAD-S 1.6 (with VASP's single points, to correct its pressure), 6 runs (96 to 104 atoms): 7,466 to 8,457 s each on 4 vCPUs (AMD EPYC).", "r²SCAN+rVV10 relaxation in VASP, 6 runs (96 to 104 atoms): 516 to 3,133 s each on 16 vCPUs (AMD EPYC, Intel Xeon).", "r²SCAN response to a field in VASP, 4 runs (98 to 104 atoms): 2,062 to 3,987 s each on 16 vCPUs (AMD EPYC, Intel Xeon).", "r²SCAN+rVV10 force constants in VASP, 4 runs (98 to 104 atoms): 1,146 to 2,071 s each on 16 vCPUs (AMD EPYC, Intel Xeon).", "r²SCAN+rVV10 elastic constants in VASP, 6 runs (96 to 104 atoms): 1,728 to 5,448 s each on 16 vCPUs (AMD EPYC, Intel Xeon).", "HSE06 levels in VASP, 4 runs (98 to 104 atoms): 382 to 706 s each on 16 vCPUs (AMD EPYC, Intel Xeon).", "r²SCAN optical spectrum in VASP, 4 runs (98 to 104 atoms): 853 to 1,034 s each on 16 vCPUs (Intel Xeon)."]}